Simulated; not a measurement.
{"formula": "InUBr6", "space_group": "C2/m", "property": "magnetic ground state among collinear orders", "method": {"name": "r²SCAN+rVV10", "program": "dft", "known_error": "On compounds of Ce, Yb and the actinides in our tests, it told rightly whether a magnet has a net moment or is an antiferromagnet in 29 of 41, and gave moments to 30 of 43 that have no magnetic order. Its competing phases and elements may have used any of our builds. Put on one zero, their energies agreed within 0.13 meV per atom in nine of ten, but about one magnetic run in fifty ended in another state."}, "notes": ["The moments are spins alone, and a site's is that within a sphere whose radius is about 0.4 of its atom's shortest bond.", "A label such as Br1 counts that element's sites, in the structure's order.", "The values with spin–orbit coupling rest on a further run, with no atom moved and the spins started along c. All the others leave it out. A small change in an actinide's spin doesn't show that the coupling matters little.", "A partly filled 5f shell has several states in r²SCAN, and a calculation can end in one that is up to 0.1 eV per atom above the lowest, with another gap and another ranking of the magnetic orders.", "The moments on uranium are the spins alone, without the orbital moment, which opposes the spin and is usually as large or larger. The real moments on uranium, and their order, may be quite different, or they may vanish.", "r²SCAN puts the filled 5f levels of uranium too high and the empty ones too low, so the real gap may be much wider than r²SCAN's, as it was by 1.5 to 2 eV in our tests of three dioxides."], "caution": "Some of these results are doubtful; see the notes after them.", "structure": {"cell": {"a": 7.507, "b": 11.244, "c": 7.027, "beta": 104.61}, "sites": [["In", "2a", 0, 0, 0], ["U", "2d", 0, 0.5, 0.5], ["Br", "4i", 0.2347, 0, 0.6945], ["Br", "8j", 0.1885, 0.3332, 0.747]], "relaxed_in": "r²SCAN+rVV10", "starting_structure": "a calculated one from the Alexandria database"}, "values": {"magnetic_order": "antiferromagnetic", "kind_of_order_is_decided_in_this_method": true, "net_moment_μB_per_formula_unit": 0.0, "site_moments_μB": {"U": [1.29, -1.29], "Br1": [0.04, -0.04], "Br2": [0.05, -0.05]}, "with_spin_orbit": {"sizes_of_spin_moments_μB": {"U": 1.17}}, "without_it_on_the_same_k_points": {"sizes_of_spin_moments_μB": {"U": 1.29}}, "list_of_orders": [{"order": "the ground state's order (spins opposed in half of the U–U pairs at 6.76 Å and none at 7.00 Å)", "energy_meV_per_magnetic_atom": -5.8}, {"order": "spins opposed in none of the U–U pairs at 6.76 Å and all at 7.00 Å", "energy_meV_per_magnetic_atom": -5.4}, {"order": "spins opposed in all of the U–U pairs at 6.76 Å and all at 7.00 Å", "energy_meV_per_magnetic_atom": -5.1}, {"order": "spins opposed in half of the U–U pairs at 6.76 Å and all at 7.00 Å", "energy_meV_per_magnetic_atom": -2.9}, {"order": "parallel spins", "energy_meV_per_magnetic_atom": 0}]}, "ground_state": {"method": "r²SCAN+rVV10", "program": "dft", "energy_above_hull_meV_per_atom": 131}, "notes_on_the_results": {"notes": ["By their coarse meshes of k-points, the list's energies can be several meV off.", "Spins are opposed in half of the U–U pairs at 6.76 Å and in none at 7.03 Å. The spins form alternating (110) layers, 6.1 Å apart. With its spins parallel, the net moment is 1.00 μB per formula unit, which counts the spin outside the spheres too.", "This is the lowest state found from 11 collinear starts. The list's distances and energies, per U, are from rougher runs with fewer k-points, on the structure relaxed from parallel spins. With the two compared states relaxed and with the full k-points, this state lies 6.7 meV per U below parallel spins. The list leaves out further states, from −0.4 up."]}}